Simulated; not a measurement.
{"material": "amorphous Sn₆₆In₃₄ oxide", "family": "amorphous oxide semiconductors", "design": {"base": "Sn", "second": "In", "second_percent": 34, "third": null, "third_percent": 0, "fourth": null, "fourth_percent": 0}, "nominal_atomic_percent": {"In": 12.01, "O": 64.66, "Sn": 23.32}, "method": "One cell of this glass, which learned potentials quenched from the melt and DFT then relaxed. One cell's values scatter about the glass's. Springs kept the hot anions from pairing. So fast a quench leaves more disorder than a real glass has, and the composition may really crystallise or unmix. VASP then calculated the cells in r²SCAN+rVV10 at one k-point, without spin. A cell counts as relaxed if no force is over 0.15 eV/Å. A learned potential proposes how the ions follow a strain or a field, and directions in which it slides are pinned. That can leave one cell's modulus a fifth too high. The moduli are Voigt's averages, an upper bound. Neighbours are counted within 1.32 times the cation's usual distance to its three nearest anions, and their means are over the cations. The mean bond length averages each kind of bond's median. The formation energy is from the elements' crystals and molecules, whose runs had their own cutoff and k-meshes, with no correction. The electrons' responses are plain r²SCAN's. ε∞ is from our DFT code, by perturbation theory on a 3×3×3 mesh, with the cells as VASP had relaxed them. The ions' part of κ is VASP's, with Born charges from a finite field at one k-point. The spectrum is VASP's, of independent electrons on a 3×3×3 mesh, with the empty bands raised by HSE06's shift. Tauc's line is fitted where α is 30,000 to 200,000 per cm, and no gap is given where it ends well below the cells' lowest transitions. The index is at 633 nm, from our DFT code's ε∞, with that spectrum's dispersion.", "check_against_measurements": {"summary": "Against measurements on dense films and bulk glasses of oxides and oxynitrides, this method's mean error, and its root-mean-square error in a change, were: density 1% low and 5% (45 cases); Young's modulus 18% low and 21% (29 cases); index 1% high and 3% (34 cases); dielectric constant κ 3% low and 37% (76 cases); Tauc gap 13% low and 23% (31 cases, and 1 with no value). Over amorphous materials of all sorts, they were 1% high and 2% for 50 bond lengths, and 1% high and 13% for 53 coordination numbers. No formation energy or thermal conductivity was compared. Those cases had ε∞ from VASP's finite field at one k-point, so the index and κ with our DFT code's ε∞ haven't been compared with measurements.", "properties": {"density": {"bar": "met", "least_change_taken_as_resolved": "12%"}, "Young's modulus": {"bar": "missed, with an error in a change of 21% (23% among films), against a bar of 11% and 64% for predicting no change", "least_change_taken_as_resolved": "26%"}, "refractive index": {"bar": "missed, with an error in a change of 4.1% among films, against a bar of 3.5% and 19% for predicting no change", "least_change_taken_as_resolved": "7%"}, "dielectric constant κ": {"bar": "missed, with an error in a change of 37% (45% among films), against a bar of 15% and 90% for predicting no change", "least_change_taken_as_resolved": "57%"}, "mean bond length": {"bar": "missed, with an error in a change of 2.7% among films, against a bar of 2% and 22% for predicting no change", "least_change_taken_as_resolved": "4%"}, "mean coordination number": {"bar": "missed, with an error in a change of 13% (15% among films), against a bar of 10% and 69% for predicting no change", "least_change_taken_as_resolved": "17%"}}}, "atoms_in_the_cell": {"In": 12, "O": 64, "Sn": 23}, "density_g_per_cm3": 6.792, "youngs_modulus_gpa": 127.073, "mean_coordination": 5.914, "mean_bond_length_angstrom": 2.09, "formation_energy_ev_per_atom": -1.786, "static_dielectric_constant": 15.048, "refractive_index": 2.169, "bulk_modulus_gpa": 133.34, "shear_modulus_gpa": 47.374, "electronic_dielectric_constant": 4.436, "hse06_gap_between_levels_at_gamma_ev": 2.176, "failures": [], "structure_from_the_learned_potential": {"cubic_cell_side_angstrom": 10.827, "positions_angstrom": {"In": [[9.569, 3.634, 9.329], [9.949, 4.216, 2.605], [2.535, 3.088, 2.436], [7.07, 0.059, 5.123], [0.385, 0.727, 1.736], [1.401, 0.985, 9.048], [6.138, 8.368, 10.51], [3.794, 6.631, 1.231], [4.912, 2.845, 10.436], [9.618, 0.68, 7.012], [4.174, 10.553, 7.67], [9.664, 6.119, 6.028]], "O": [[0.656, 2.784, 9.69], [5.096, 6.356, 7.527], [3.549, 1.272, 6.336], [2.937, 1.043, 3.277], [2.226, 4.226, 7.879], [8.753, 1.839, 8.545], [6.761, 0.733, 2.226], [6.783, 4.992, 4.345], [8.621, 1.515, 5.462], [3.103, 3.622, 0.364], [3.058, 8.041, 3.106], [1.426, 2.689, 4.739], [3.793, 8.643, 10.801], [3.511, 1.152, 9.241], [1.757, 7.389, 0.917], [9.216, 0.766, 1.147], [5.384, 10.141, 9.512], [5.344, 6.274, 2.635], [0.544, 10.699, 3.612], [8.39, 5.821, 2.133], [1.998, 9.742, 8.426], [7.763, 4.792, 9.336], [8.444, 10.107, 3.734], [6.079, 0.829, 7.43], [10.233, 7.625, 7.427], [0.654, 7.792, 4.928], [6.048, 1.959, 4.784], [6.291, 3.783, 0.965], [7.669, 9.584, 6.543], [10.642, 10.008, 5.967], [3.608, 6.633, 5.134], [6.072, 7.785, 4.773], [2.212, 7.286, 7.73], [5.731, 6.389, 10.82], [4.227, 4.166, 5.803], [8.381, 2.886, 3.006], [8.78, 7.026, 10.688], [8.885, 7.43, 4.475], [4.751, 8.872, 6.67], [6.964, 3.49, 6.686], [3.06, 6.083, 9.941], [9.669, 4.338, 4.837], [6.724, 1.703, 10.355], [0.141, 5.391, 10.434], [1.678, 0.106, 0.2], [0.119, 8.308, 10.033], [7.178, 7.936, 8.696], [8.961, 3.741, 0.558], [9.207, 10.202, 8.624], [0.583, 2.798, 1.986], [6.863, 8.393, 1.922], [5.19, 10.316, 4.166], [0.779, 1.533, 7.034], [4.541, 3.173, 3.007], [10.164, 4.428, 7.441], [2.938, 5.176, 2.879], [5.051, 3.605, 8.448], [2.528, 9.709, 5.605], [4.394, 1.243, 1.105], [7.735, 9.749, 10.61], [7.678, 6.236, 6.754], [9.96, 8.762, 2.016], [1.416, 5.397, 5.631], [0.24, 6.009, 2.662]], "Sn": [[7.874, 3.298, 4.887], [7.45, 5.376, 0.411], [10.582, 7.062, 0.914], [3.718, 10.66, 10.789], [5.14, 2.498, 6.65], [10.111, 9.1, 4.112], [1.815, 4.455, 9.917], [6.567, 7.946, 6.755], [7.371, 0.357, 9.069], [1.897, 0.748, 5.001], [1.096, 8.692, 6.778], [2.088, 7.891, 9.762], [9.156, 8.246, 9.052], [4.177, 8.643, 4.677], [4.787, 4.913, 3.977], [3.249, 5.702, 6.916], [4.966, 1.194, 3.101], [7.218, 6.924, 3.358], [6.506, 5.009, 7.88], [1.824, 6.527, 3.879], [0.786, 3.594, 6.382], [7.708, 2.256, 1.225], [8.132, 9.946, 1.76]]}}, "structure_relaxed_by_dft": {"cubic_cell_side_angstrom": 10.786, "positions_angstrom": {"In": [[9.53, 3.619, 9.296], [9.916, 4.186, 2.594], [2.508, 3.082, 2.448], [7.025, 0.054, 5.119], [0.387, 0.711, 1.722], [1.367, 0.956, 9.005], [6.105, 8.331, 10.473], [3.79, 6.564, 1.209], [4.889, 2.835, 10.398], [9.578, 0.684, 6.978], [4.137, 10.519, 7.632], [9.635, 6.096, 6.017]], "O": [[0.643, 2.746, 9.648], [5.074, 6.339, 7.501], [3.523, 1.281, 6.295], [2.925, 1.026, 3.263], [2.2, 4.192, 7.834], [8.689, 1.854, 8.482], [6.731, 0.718, 2.206], [6.761, 4.973, 4.333], [8.589, 1.5, 5.419], [3.083, 3.608, 0.38], [3.042, 8.034, 3.083], [1.437, 2.71, 4.679], [3.779, 8.6, 10.749], [3.479, 1.165, 9.202], [1.772, 7.325, 0.919], [9.186, 0.756, 1.121], [5.362, 10.098, 9.468], [5.326, 6.264, 2.629], [0.535, 10.673, 3.608], [8.362, 5.788, 2.144], [1.991, 9.712, 8.396], [7.742, 4.787, 9.305], [8.389, 10.052, 3.73], [6.031, 0.842, 7.402], [10.2, 7.594, 7.424], [0.664, 7.779, 4.906], [6.013, 1.964, 4.761], [6.266, 3.767, 0.965], [7.623, 9.59, 6.607], [10.573, 9.962, 5.947], [3.598, 6.612, 5.119], [6.065, 7.781, 4.765], [2.208, 7.267, 7.696], [5.699, 6.348, 10.771], [4.196, 4.156, 5.779], [8.342, 2.867, 2.991], [8.757, 6.993, 10.665], [8.865, 7.403, 4.47], [4.733, 8.844, 6.653], [6.932, 3.488, 6.657], [3.054, 6.032, 9.862], [9.657, 4.297, 4.832], [6.695, 1.683, 10.304], [0.146, 5.353, 10.404], [1.668, 0.078, 0.198], [0.141, 8.277, 10.012], [7.16, 7.882, 8.68], [8.938, 3.721, 0.557], [9.257, 10.191, 8.631], [0.572, 2.778, 1.952], [6.845, 8.352, 1.903], [5.169, 10.271, 4.135], [0.786, 1.526, 6.964], [4.529, 3.169, 2.982], [10.125, 4.421, 7.425], [2.923, 5.156, 2.867], [5.024, 3.606, 8.421], [2.518, 9.681, 5.599], [4.376, 1.223, 1.099], [7.728, 9.693, 10.545], [7.652, 6.215, 6.722], [9.934, 8.733, 2.007], [1.394, 5.4, 5.607], [0.238, 5.981, 2.656]], "Sn": [[7.843, 3.28, 4.866], [7.424, 5.356, 0.421], [10.551, 7.021, 0.917], [3.696, 10.619, 10.733], [5.11, 2.501, 6.625], [10.073, 9.072, 4.096], [1.807, 4.41, 9.869], [6.538, 7.918, 6.75], [7.344, 0.35, 9.007], [1.885, 0.761, 4.987], [1.083, 8.665, 6.754], [2.092, 7.843, 9.722], [9.129, 8.238, 9.044], [4.157, 8.613, 4.661], [4.769, 4.898, 3.964], [3.232, 5.679, 6.901], [4.947, 1.195, 3.087], [7.199, 6.9, 3.361], [6.484, 4.998, 7.859], [1.82, 6.518, 3.853], [0.759, 3.591, 6.32], [7.683, 2.24, 1.209], [8.105, 9.909, 1.745]]}}, "run_times": ["r²SCAN response to a field in our DFT code, 4 runs (99 to 102 atoms): 31 to 45 s each on one H100."]}